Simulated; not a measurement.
{"series": "The residual resistivity of nitrides with Cu on sites of the other element, about 12 for each 100 of all the crystal's sites", "what_changes": "the host", "about": "These values are gathered from the members' own records, and the series may have further members that aren't given here. A pair of members is compared in the methods that have both. The methods disagree on it if two put it in opposite orders, each by more than any stated margin, and it's otherwise too close to tell if one is within that margin. Signs are counted likewise. A percentage is null where the mean size is within the margin. Agreement between methods doesn't show that they're right.", "quantities": [{"quantity": "the residual resistivity, in µΩ·cm", "methods_and_checks": ["The Kubo–Greenwood formula on plane-wave DFT in VASP, with our own extrapolation from an added scattering rate η to none, in three random supercells of about 200 sites, with their atoms at rest after relaxations by a learned potential and then PBEsol. The cells' scatter leaves a value unsure by several per cent or more, in all the methods alike, so close members' order is unsure. We didn't calculate whether a crystal would hold so much disorder. We compared about 680 of our results with about 3 defects for each 100 sites, in PBEsol, with the dilute limit by another method and program, which they needn't match exactly. In hosts with ample carriers, about 530 defects with no spin gave a median of 0.99 times that limit, with four fifths between 0.78 and 1.22 times, and all between 0.3 and 2.5. Another 70 weak scatterers, whose limit is under 5 µΩ·cm, gave 0.8 to 2.3 times, and 34 that were run with spin 0.2 to 1.9. In semimetals and other hosts with few carriers, 46 gave 0.1 to 3.3 times. That leaves out the cases that we call unresolved and ten whose guests lay in another place, and no larger amount was compared. The functionals share these errors, so their spread is no bound on them. This method narrowly passed its lab check on crystals. r²SCAN (or PBEsol, for three with moments) was off by a factor of 1.32 on average, where our limit for passing is 1.35, against the measured residual resistivities of 21 crystals with 2 to 26% of vacancies or solutes. It gave 0.6 to 1.3 times the measured value, but 3.5 times for one nitride whose perfect crystal is unstable. It put in the right order all ten pairs that differ only in amount, and whose measured values differ by over 20%. None had interstitials or exchanged atoms, and none was of NiAl, TiN, Ru, Mo, Rh or Ir."], "members": [{"member": "HfN (rock salt), with 12.0 for each 100 of all its sites, which is 24% of its Hf sites", "note": "In PBEsol and LDA the cells differ so much that the value is over 15% unsure. In r²SCAN the cells have so few levels near the Fermi level that the extrapolation is doubtful. In the relaxation up to 11% of a cell's atoms on sites moved by over 0.6 Å, so the lattice has partly rebuilt itself, and the name says only how it began. A relaxation stopped early, with forces of up to 0.11 eV/Å and pressures of up to 0.1 GPa.", "r²SCAN": 220.0, "PBEsol": 208.0, "LDA": 208.0}, {"member": "Ta2N (anti-CdI2 type), with 12.1 for each 100 of all its sites, which is 18% of its Ta sites", "r²SCAN": 200.0, "PBEsol": 195.0, "LDA": 194.0}, {"member": "TiN (rock salt), with 12.0 for each 100 of all its sites, which is 24% of its Ti sites", "r²SCAN": 257.0, "PBEsol": 237.0, "LDA": 236.0}, {"member": "ZrN (rock salt), with 12.0 for each 100 of all its sites, which is 24% of its Zr sites", "note": "In the relaxation up to 11% of a cell's atoms on sites moved by over 0.6 Å, so the lattice has partly rebuilt itself, and the name says only how it began. A relaxation stopped early, with forces of up to 0.22 eV/Å and pressures of up to 0.2 GPa.", "r²SCAN": 242.0, "PBEsol": 225.0, "LDA": 224.0}], "agreement": {"margin": 2.0, "all methods": {"on_each_member's_sign": {"agree": 4, "disagree": 0}, "on_each_pair's_order": {"agree": 6, "disagree": 0}}, "PBEsol against r²SCAN": {"on_each_member's_sign": {"agree": 4, "disagree": 0}, "on_each_pair's_order": {"agree": 6, "disagree": 0}, "mean_difference": -13.5, "mean_absolute_difference_as_percent_of_the_mean_size": 5.9, "mean_absolute_difference_in_changes_between_members_as_percent_of_their_mean_size": 25.9}, "LDA against r²SCAN": {"on_each_member's_sign": {"agree": 4, "disagree": 0}, "on_each_pair's_order": {"agree": 6, "disagree": 0}, "mean_difference": -14.2, "mean_absolute_difference_as_percent_of_the_mean_size": 6.2, "mean_absolute_difference_in_changes_between_members_as_percent_of_their_mean_size": 26.4}}}]}